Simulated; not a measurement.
{"material": "amorphous SiO₂/largely crystalline HfO₂ with an oxide layer of 75% Ce and 25% Ac", "family": "dipole layers between amorphous silica and largely crystalline hafnia", "design": {"dopant": "Ac", "codopant": "Ce", "share": 75}, "added_cations_1e14_per_cm2": {"Ac": 1.81, "Ce": 5.44}, "method": "Learned potentials made this structure. NEP89 quenched the two films, and PET-MAD relaxed them, and then, with every mass set to 25 u, melted the middle of the stack at 5000 K, held it at 3200 K for 4.5 ps, cooled it to 1400 K in 9 ps and then to 100 K, and relaxed it. r²SCAN at 500 eV (PAW, Γ point, dipole correction) then relaxed it for up to 12 steps, towards 0.12 eV/Å. Atoms tagged 0 stayed where the potentials put them, and those tagged 2 moved as one body. The undoped stacks' and crystalline oxides' values were calculated beforehand in the DFT code, with the same PAW files. A threshold shift is the vacuum step of a blank, which is the same stack with a layer of HfO₂, less this stack's.", "check_against_measurements": "This method missed its check: for six elements, differences between mean shifts were 0.32 V off, where 0.25 was allowed and predicting no change gives 0.44. That supports a large change's direction, and not its size. The other quantities are unchecked. No measured shift was compared for Ac. No measured shift was compared for Ce.", "limits": "There is no silicon channel, gate metal or fixed charge, and the layer was put at the interface by hand. The potentials have no explicit long-range electrostatics. PET-MAD's energies favour large dipoles more than r²SCAN's do, so it probably exaggerates differences between layers. The slab's free faces can set its gap. The melt's height is fixed by an assumed volume for each oxide, which the added thickness mostly repeats.", "note": "This is one small glass. Its step scatters from glass to glass by 0.6 to 1.2 V, depending on the layer, so only the mean of many is a prediction. A state's shares are as the DFT code divides it among the atoms, and another division would give other shares.", "zero_of_the_shifts": "The blank only adds HfO₂ to HfO₂, which should shift nothing, yet its vacuum step lies 0.26 ± 0.05 V from that of the stack with no layer, for an unknown cause. So the zero of these shifts is unsure by about that much, and those from the blank were mostly more negative than the measured ones.", "threshold_shift_of_all_cells_V": {"mean": -0.595, "standard_error": 0.069, "cells": 121, "mean_from_the_stack_with_no_layer": -0.328}, "r2SCAN": {"vacuum_step_hafnia_less_silica_eV": -1.452, "slab_gap_eV": 1.721, "highest_filled_state_shares": {"O": 0.93, "Si": 0.01, "Hf": 0.02, "Ce": 0.04, "Ac": 0.01}, "lowest_empty_state_shares": {"O": 0.04, "Si": 0.0, "Hf": 0.0, "Ce": 0.96, "Ac": 0.0}, "threshold_shift_V": 0.157, "largest_force_left_eV_per_angstrom": 0.111, "dopants": {"Ac": {"effective_coordination_number": 6.09, "oxygen_bond_angstrom": 2.54, "share_of_its_oxygens_on_Si": 0.5, "share_of_its_oxygens_on_Hf": 0.57}, "Ce": {"effective_coordination_number": 5.26, "oxygen_bond_angstrom": 2.245, "share_of_its_oxygens_on_Si": 0.41, "share_of_its_oxygens_on_Hf": 0.55}}, "Si_O_Si_bridges": 40, "oxygens_on_one_Si": 16, "O_O_bonds": 0}, "structure_from_the_learned_potentials": {"cell_angstrom": [10.5, 10.5, 30.0], "elements": "O O Si O O O O Si O O O Si O O O Si O Si Si O O O O O O O Si O Si Si O O O Si O O Si O Si O Si O O O O Si O O Si O Si O O O O Si O O Si O O Si Si O O Si Si O Si Si O O O O Hf O O O O O O O O O Hf Hf O Hf Hf O O Hf O Hf O O O Hf O Hf Hf O O O O O O Hf Hf O O O Hf Hf O O Hf O Hf O O Hf O O O Hf O O O O Hf Hf O Hf O O O Hf O O O O Hf Hf Ce O O O O Ce O Ce O Ce O Ce O Ac O O O Ac O Ce O O O", "tags": "10001001100001100100101100100110101011111001100111110011100001001111001122121112221222121112211211212121222122111212121122221221111222112111212111111111111111111111111", "positions_angstrom": [[8.022, 7.711, 14.511], [10.329, 9.98, 5.678], [3.38, 1.358, 6.381], [6.757, 5.049, 8.575], [0.949, 9.345, 10.012], [6.169, 8.656, 5.878], [4.841, 9.188, 8.06], [8.393, 6.513, 15.607], [6.999, 6.475, 16.474], [3.032, 5.545, 5.453], [8.821, 7.913, 5.754], [7.364, 7.682, 6.422], [7.902, 3.769, 6.606], [8.473, 7.329, 10.527], [2.779, 2.268, 10.482], [0.332, 0.782, 6.497], [10.494, 8.426, 7.787], [4.066, 2.128, 9.46], [10.331, 9.633, 8.876], [9.469, 2.91, 8.602], [9.112, 4.825, 10.531], [4.723, 3.605, 9.202], [4.698, 6.547, 8.991], [5.124, 1.199, 10.283], [10.488, 4.592, 6.898], [1.016, 7.548, 5.488], [10.054, 3.67, 9.92], [3.54, 8.05, 6.116], [9.413, 3.357, 7.042], [7.384, 0.238, 17.186], [7.089, 1.796, 17.455], [0.295, 0.471, 8.1], [10.082, 0.164, 12.275], [10.304, 8.426, 6.156], [4.698, 9.633, 14.108], [1.853, 0.997, 6.061], [2.209, 9.119, 11.002], [9.74, 3.068, 16.927], [2.696, 1.59, 11.972], [6.78, 3.112, 11.959], [10.334, 1.752, 12.483], [9.912, 2.078, 6.174], [6.963, 6.157, 6.118], [2.774, 8.869, 16.86], [0.873, 4.504, 9.372], [3.625, 4.202, 6.219], [1.872, 6.428, 7.619], [2.638, 10.476, 11.758], [7.747, 8.349, 9.526], [3.557, 8.565, 10.265], [5.371, 5.085, 9.451], [8.085, 4.191, 18.816], [3.558, 1.579, 7.988], [3.666, 2.724, 5.53], [5.448, 4.869, 13.639], [4.805, 8.166, 9.338], [1.406, 2.06, 12.828], [4.324, 0.111, 5.914], [2.386, 6.914, 6.135], [5.187, 4.408, 6.587], [7.48, 7.823, 8.021], [0.823, 7.336, 13.142], [4.714, 9.126, 6.459], [2.556, 3.998, 7.443], [1.854, 7.954, 12.058], [8.864, 6.089, 11.482], [6.334, 4.61, 12.309], [5.526, 5.294, 11.043], [6.7, 4.818, 6.964], [1.29, 4.928, 7.855], [8.507, 5.008, 14.982], [8.782, 9.618, 9.42], [6.346, 5.739, 24.482], [1.096, 8.493, 22.722], [1.066, 0.702, 20.377], [1.088, 5.766, 22.53], [4.725, 7.284, 18.528], [4.596, 4.732, 18.775], [4.529, 9.888, 18.936], [4.6, 8.495, 22.71], [4.599, 0.52, 22.525], [6.347, 0.489, 24.478], [5.918, 3.956, 16.681], [2.844, 5.741, 24.476], [9.849, 9.613, 23.019], [8.095, 1.776, 24.115], [2.888, 4.619, 20.859], [8.095, 7.025, 24.112], [2.822, 8.678, 19.029], [6.222, 4.578, 20.772], [7.79, 7.494, 18.736], [4.596, 1.778, 24.109], [4.595, 3.244, 22.72], [4.568, 0.798, 20.396], [2.891, 7.185, 20.507], [9.846, 8.178, 24.547], [4.461, 7.295, 15.62], [8.123, 0.65, 20.499], [6.344, 8.18, 24.534], [4.598, 5.991, 20.417], [4.596, 7.03, 24.104], [6.157, 9.706, 16.873], [6.344, 2.93, 24.543], [6.48, 1.856, 20.257], [1.092, 3.241, 22.719], [9.843, 5.736, 24.482], [8.102, 8.49, 22.722], [5.158, 5.909, 16.942], [9.842, 4.36, 23.012], [9.843, 2.928, 24.54], [6.295, 2.059, 14.475], [10.0, 4.594, 20.776], [6.217, 8.616, 19.196], [2.843, 4.361, 23.012], [1.519, 7.181, 18.372], [2.85, 8.18, 24.533], [4.312, 9.84, 15.987], [9.85, 0.488, 24.491], [2.84, 3.304, 19.292], [6.157, 7.246, 20.685], [2.844, 2.929, 24.539], [2.849, 9.612, 23.008], [8.102, 0.514, 22.534], [4.597, 5.765, 22.527], [1.665, 6.343, 14.106], [1.094, 1.776, 24.111], [2.851, 0.488, 24.476], [3.882, 1.284, 15.978], [10.005, 7.134, 20.15], [6.346, 9.869, 20.866], [6.216, 3.288, 18.758], [6.346, 4.361, 23.014], [8.093, 3.237, 22.719], [1.093, 7.027, 24.111], [9.612, 1.881, 20.093], [1.245, 2.138, 18.868], [8.094, 5.764, 22.53], [1.145, 6.031, 20.286], [3.358, 4.998, 16.293], [9.819, 9.968, 20.89], [1.092, 0.518, 22.53], [2.836, 9.897, 20.853], [6.353, 9.613, 23.009], [10.075, 3.422, 18.851], [9.034, 9.798, 13.942], [1.219, 9.895, 18.897], [6.219, 8.507, 10.142], [10.129, 6.524, 12.376], [1.234, 4.65, 18.778], [2.06, 6.709, 16.133], [0.256, 8.514, 14.098], [5.986, 1.123, 12.335], [8.611, 0.025, 16.16], [8.111, 5.955, 20.263], [7.207, 9.856, 12.85], [8.255, 2.997, 15.527], [2.85, 1.913, 20.769], [5.774, 7.623, 13.572], [3.987, 2.003, 12.888], [9.771, 6.875, 16.403], [9.36, 2.051, 13.758], [9.863, 8.536, 18.119], [7.579, 5.719, 12.414], [4.507, 3.042, 15.067], [10.149, 2.563, 11.078], [4.439, 2.165, 18.808], [7.829, 10.141, 18.693]]}, "structure_after_r2SCAN": {"cell_angstrom": [10.5, 10.5, 30.0], "elements": "O O Si O O O O Si O O O Si O O O Si O Si Si O O O O O O O Si O Si Si O O O Si O O Si O Si O Si O O O O Si O O Si O Si O O O O Si O O Si O O Si Si O O Si Si O Si Si O O O O Hf O O O O O O O O O Hf Hf O Hf Hf O O Hf O Hf O O O Hf O Hf Hf O O O O O O Hf Hf O O O Hf Hf O O Hf O Hf O O Hf O O O Hf O O O O Hf Hf O Hf O O O Hf O O O O Hf Hf Ce O O O O Ce O Ce O Ce O Ce O Ac O O O Ac O Ce O O O", "tags": "10001001100001100100101100100110101011111001100111110011100001001111001122121112221222121112211211212121222122111212121122221221111222112111212111111111111111111111111", "positions_angstrom": [[8.283, 7.711, 14.121], [10.329, 9.98, 5.678], [3.38, 1.358, 6.381], [6.757, 5.049, 8.575], [0.956, 9.328, 9.989], [6.169, 8.656, 5.878], [4.841, 9.188, 8.06], [8.539, 6.527, 15.262], [7.037, 6.548, 15.934], [3.032, 5.545, 5.453], [8.821, 7.913, 5.754], [7.364, 7.682, 6.422], [7.902, 3.769, 6.606], [8.482, 7.415, 10.546], [2.764, 2.246, 10.438], [0.332, 0.782, 6.497], [10.494, 8.426, 7.787], [4.069, 2.125, 9.442], [10.331, 9.633, 8.876], [9.469, 2.91, 8.602], [9.069, 4.912, 10.325], [4.723, 3.605, 9.202], [4.695, 6.553, 8.972], [5.117, 1.183, 10.247], [10.488, 4.592, 6.898], [1.016, 7.548, 5.488], [10.053, 3.727, 9.871], [3.54, 8.05, 6.116], [9.413, 3.357, 7.042], [7.44, 0.276, 16.853], [7.168, 1.832, 17.141], [0.295, 0.471, 8.1], [10.183, 0.192, 12.056], [10.304, 8.426, 6.156], [4.83, 9.759, 13.759], [1.853, 0.997, 6.061], [2.23, 9.115, 10.952], [9.83, 3.014, 16.588], [2.706, 1.576, 11.924], [6.825, 3.08, 11.859], [10.373, 1.769, 12.376], [9.912, 2.078, 6.174], [6.963, 6.157, 6.118], [2.784, 8.908, 16.51], [0.9, 4.523, 9.373], [3.625, 4.202, 6.219], [1.872, 6.428, 7.619], [2.625, 10.46, 11.749], [7.744, 8.385, 9.508], [3.587, 8.615, 10.221], [5.362, 5.088, 9.43], [8.174, 4.272, 18.422], [3.558, 1.579, 7.988], [3.666, 2.724, 5.53], [5.541, 4.796, 13.578], [4.816, 8.164, 9.315], [1.425, 2.067, 12.786], [4.324, 0.111, 5.914], [2.386, 6.914, 6.135], [5.187, 4.408, 6.587], [7.48, 7.823, 8.021], [0.904, 7.24, 12.982], [4.714, 9.126, 6.459], [2.556, 3.998, 7.443], [1.936, 7.86, 11.912], [8.886, 6.096, 11.376], [6.385, 4.563, 12.217], [5.524, 5.307, 11.023], [6.7, 4.818, 6.964], [1.29, 4.928, 7.855], [8.719, 5.016, 14.697], [8.769, 9.656, 9.385], [6.425, 5.812, 24.095], [1.175, 8.566, 22.334], [1.14, 0.786, 20.004], [1.167, 5.838, 22.143], [4.784, 7.351, 18.142], [4.68, 4.815, 18.413], [4.605, 9.952, 18.55], [4.679, 8.568, 22.323], [4.678, 0.593, 22.138], [6.426, 0.562, 24.09], [6.024, 4.016, 16.386], [2.923, 5.813, 24.089], [9.928, 9.686, 22.632], [8.174, 1.849, 23.727], [2.96, 4.693, 20.477], [8.174, 7.098, 23.725], [2.903, 8.76, 18.685], [6.304, 4.638, 20.375], [7.826, 7.512, 18.323], [4.675, 1.851, 23.721], [4.674, 3.316, 22.332], [4.649, 0.864, 20.014], [2.969, 7.261, 20.15], [9.925, 8.251, 24.159], [4.483, 7.402, 15.293], [8.194, 0.716, 20.13], [6.423, 8.253, 24.146], [4.662, 6.074, 20.046], [4.675, 7.103, 23.716], [6.213, 9.765, 16.498], [6.423, 3.003, 24.156], [6.56, 1.924, 19.915], [1.171, 3.314, 22.332], [9.922, 5.809, 24.095], [8.181, 8.563, 22.334], [5.23, 5.988, 16.57], [9.92, 4.433, 22.625], [9.922, 3.001, 24.152], [6.323, 1.995, 14.327], [10.086, 4.66, 20.386], [6.288, 8.664, 18.828], [2.922, 4.434, 22.625], [1.588, 7.25, 18.045], [2.928, 8.252, 24.146], [4.357, 9.853, 15.642], [9.928, 0.56, 24.104], [2.922, 3.373, 18.922], [6.233, 7.307, 20.314], [2.922, 3.002, 24.152], [2.928, 9.685, 22.621], [8.181, 0.587, 22.147], [4.676, 5.838, 22.139], [1.7, 6.164, 13.898], [1.173, 1.849, 23.724], [2.93, 0.561, 24.088], [3.866, 1.261, 15.722], [10.077, 7.198, 19.801], [6.418, 9.932, 20.49], [6.299, 3.38, 18.459], [6.425, 4.434, 22.626], [8.172, 3.31, 22.332], [1.172, 7.1, 23.723], [9.683, 1.946, 19.708], [1.332, 2.21, 18.502], [8.172, 5.837, 22.143], [1.221, 6.095, 19.915], [3.473, 5.043, 15.979], [9.894, 10.034, 20.491], [1.17, 0.591, 22.143], [2.924, 9.971, 20.477], [6.432, 9.686, 22.621], [10.163, 3.479, 18.469], [9.197, 9.773, 13.721], [1.32, 9.989, 18.535], [6.219, 8.506, 10.142], [10.193, 6.47, 12.224], [1.315, 4.722, 18.385], [2.085, 6.783, 15.865], [0.458, 8.446, 13.971], [6.008, 1.052, 12.282], [8.696, 0.01, 15.88], [8.199, 6.021, 19.884], [7.348, 9.846, 12.66], [8.252, 3.047, 15.273], [2.932, 1.984, 20.392], [5.946, 7.667, 13.299], [4.003, 2.032, 12.798], [9.858, 6.902, 16.139], [9.353, 1.952, 13.62], [9.929, 8.661, 17.806], [7.625, 5.673, 12.311], [4.515, 3.073, 14.897], [10.154, 2.705, 11.085], [4.53, 2.246, 18.446], [7.869, 10.171, 18.352]]}, "run_times": ["melt and quench of 2 cells with the learned potential PET-MAD, 64 runs (167 atoms): 2,176 to 5,663 s each on 4 vCPUs (AMD EPYC, Intel Xeon).", "r²SCAN relaxation, 126 runs (167 atoms): 623 to 8,731 s each on 16 vCPUs (AMD EPYC, Intel Xeon).", "HSE06 single point, 4 runs (167 atoms): 1,169 to 1,828 s each on 16 vCPUs (AMD EPYC, Intel Xeon).", "r²SCAN relaxation, with no result as it passed its time limit: 21,604 s on 16 vCPUs (Intel Xeon)."]}